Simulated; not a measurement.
{"formula": "Ni2Fe3Ti(PO4)6", "space_group": "R3", "property": "Bader charges", "method": {"name": "r²SCAN+U (U = 2.4 eV on Ni, 2.5 eV on Fe and 1.4 eV on Ti), with Bader's analysis of the density", "program": "our DFT code", "known_error": "In our tests on over 100 crystals, our DFT code's and VASP's mean charges of an element differed by 0.01 e in the median, and by about 0.3 e at most, in perchlorates, where our DFT code's match a calculation with all the electrons."}, "notes": ["A Bader charge is not an oxidation state: in a salt it's usually smaller, and in an alloy it also counts how the atoms share the space.", "Our own script averages the atoms' charges, and gives any maximum of the density on a bond between two like atoms of a non-metal or metalloid to those atoms.", "Electrons between the atoms, as in an electride, count as an atom's unless the density has a maximum there.", "The remaining notes are on the crystal's structure and ground state.", "r²SCAN+U can choose the wrong magnetic order, or give one to a crystal that really has none."], "caution": "The crystal's structure or ground state is in some doubt; see the notes after the results.", "structure": {"cell": {"a": 8.542, "c": 20.381}, "sites": [["Ni", "3a", 0, 0, -0.0001], ["Ni", "3a", 0, 0, 0.5002], ["Fe", "3a", 0, 0, 0.1434], ["Fe", "3a", 0, 0, 0.6435], ["Fe", "3a", 0, 0, 0.8562], ["Ti", "3a", 0, 0, 0.3555], ["P", "9b", 0, 0.7035, 0.2487], ["P", "9b", 0.0006, 0.2962, 0.7496], ["O", "9b", 0.0054, 0.2003, 0.8113], ["O", "9b", 0.014, 0.179, 0.4235], ["O", "9b", 0.013, 0.8176, 0.3092], ["O", "9b", 0.0192, 0.8353, 0.9269], ["O", "9b", 0.139, 0.4668, 0.3545], ["O", "9b", 0.1412, 0.6768, 0.8539], ["O", "9b", 0.1675, 0.4868, 0.7406], ["O", "9b", 0.168, 0.6827, 0.2404]], "relaxed_in": "r²SCAN+U (U = 2.4 eV on Ni, 2.5 eV on Fe and 1.4 eV on Ti)", "starting_structure": "a calculated one from the Materials Project"}, "values": {"mean_charges_e": {"Ni": 1.47, "Fe": 2.07, "Ti": 2.48, "P": 3.9, "O": -1.46}, "mean_basin_volumes_Å3": {"Ni": 10.2, "Fe": 7.3, "Ti": 6.8, "P": 2.8, "O": 14.9}}, "ground_state": {"method": "r²SCAN+U", "program": "our DFT code", "energy_above_hull_meV_per_atom": 40, "magnetic_order": "ferromagnetic", "kind_of_order_is_decided_in_this_method": false}, "notes_on_the_results": {"notes": ["The remaining notes are on the crystal's structure and ground state.", "The magnetic order is undecided, since the lowest states are too close to rank with confidence.", "The ground state's Fermi level lies about 0.1 eV below a gap of about 2.6 eV, with 1 hole between them for every 36 atoms. A functional without exact exchange, or a high symmetry, can spread out a carrier that the real crystal traps.", "The crystal comes out as a metal with its U, which suits insulators: a U favours moments, and an order of charges or orbitals that would open a gap can be missed."]}, "run_times": {"this_property": ["Our DFT code, r²SCAN+U single point with Bader charges (36 atoms, 6×6×6 k-mesh, spin-polarised): 1.8 min on 16 vCPUs (AMD EPYC)."]}}